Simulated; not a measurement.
{"formula": "C20H22Br2I2N8O4S2", "space_group": "P-1", "property": "band gap", "method": {"name": "HSE06, without phonons or spin–orbit coupling, but for the values that name the coupling", "program": "dft", "known_error": ""}, "notes": ["The change that spin–orbit coupling makes to the gap is from HSE06 made self-consistent with it.", "Coordinates of k are in the reciprocal axes of the conventional cell."], "structure": {"cell": {"a": 5.666, "b": 11.58, "c": 12.349, "alpha": 117.3, "beta": 92.01, "gamma": 104.48}, "sites": [["C", "2i", 0.0088, 0.2851, 0.019], ["C", "2i", 0.0133, 0.7466, 0.105], ["C", "2i", 0.173, 0.6965, 0.1443], ["C", "2i", 0.2299, 0.263, 0.3392], ["C", "2i", 0.2649, 0.5913, 0.9415], ["C", "2i", 0.2705, 0.593, 0.6163], ["C", "2i", 0.3023, 0.3575, 0.2979], ["C", "2i", 0.3433, 0.684, 0.5716], ["C", "2i", 0.4079, 0.2446, 0.4043], ["C", "2i", 0.448, 0.5724, 0.6804], ["H", "2i", 0.0881, 0.1917, 0.8322], ["H", "2i", 0.0369, 0.2054, 0.3219], ["H", "2i", 0.1295, 0.2458, 0.0543], ["H", "2i", 0.0783, 0.5359, 0.6006], ["H", "2i", 0.1471, 0.0978, 0.4265], ["H", "2i", 0.1646, 0.3789, 0.2525], ["H", "2i", 0.2071, 0.711, 0.237], ["H", "2i", 0.21, 0.6983, 0.5173], ["H", "2i", 0.3789, 0.2024, 0.548], ["H", "2i", 0.411, 0.5785, 0.0901], ["H", "2i", 0.4355, 0.0795, 0.4214], ["O", "2i", 0.1, 0.3692, 0.6664], ["O", "2i", 0.4679, 0.632, 0.309], ["N", "2i", 0.11, 0.6388, 0.9002], ["N", "2i", 0.2949, 0.6208, 0.063], ["N", "2i", 0.335, 0.1496, 0.4522], ["N", "2i", 0.3997, 0.5145, 0.8732], ["S", "2i", 0.3548, 0.4452, 0.7251], ["I", "2i", 0.4128, 0.0036, 0.8955], ["Br", "2i", 0.2705, 0.0226, 0.6487]], "relaxed_in": "r²SCAN+rVV10", "starting_structure": "a measured one from the Crystallography Open Database"}, "values": {"band_gap_eV": 3.16, "gap_type": "indirect", "valence_top_at": "zone-boundary point k = (0.5, 0, 0)", "conduction_bottom_at": "zone-boundary point k = (0, 0.5, −0.5)", "least_direct_gap_eV": 3.19, "least_direct_gap_at": "zone-boundary point k = (0.5, 0, 0)", "band_gap_with_spin_orbit_eV": 2.95, "gap_type_with_spin_orbit": "indirect, but nearly direct", "least_direct_gap_with_spin_orbit_eV": 2.97}, "ground_state": {"method": "r²SCAN+rVV10", "program": "dft", "energy_above_hull_meV_per_atom": 239, "band_gap_eV": 2.46, "band_gap_with_spin_orbit_eV": 2.25, "magnetic_order": "none"}, "run_times": {"this_property": ["HSE06 single point with band energies, 2 runs (60 atoms): 14 s (8 k-points, bands at 1 k-point) and 30 s (16 k-points, bands at 5 k-points) on 32 vCPUs (AMD EPYC).", "HSE06+SOC single point with band energies (60 atoms, 8 k-points, bands at 1 k-point): 1.9 min on 32 vCPUs (AMD EPYC).", "Together these used 86 vCPU-minutes."]}}